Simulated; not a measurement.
{"formula": "Co5Ni2Ga", "space_group": "Amm2", "property": "electric field gradients and quadrupole couplings", "method": {"name": "r²SCAN", "program": "our DFT code", "known_error": "In our tests on 74 crystals, none a known magnet or with a U, 83 quadrupole couplings lay typically 10% from the measured ones, but small ones can be far off, and in four salts with nearly degenerate d orbitals Fe's Mössbauer splittings were mostly 1.6 to 3 times too large."}, "notes": ["The gradients are for atoms at rest. Vzz is the tensor's principal value of largest size. A coupling is the size of eQVzz/h, for the isotope's tabulated quadrupole moment Q (Stone, IAEA, INDC(NDS)-0833, 2021). A site's number counts its element's sites in the structure's order.", "The gradients are those of the magnetic state, whose order, uneven filling of the orbitals or slight distortion can give a site a gradient or an asymmetry that the structure's symmetry forbids. Where it makes a site's atoms differ, the largest is given. An NQR line leaves out the hyperfine field of that order, which would split it.", "The remaining notes are on the crystal's structure and ground state.", "r²SCAN puts the magnetic metals Cr, Fe and Co too low in energy beside many of their compounds, so one that has been made can seem unstable, most of all where that element is among its competing phases.", "r²SCAN can give a metal moments that are too large, or that the real one lacks, and can choose the wrong order."], "caution": "Some of these results are doubtful; see the notes after them.", "values": {"sites": {"Co1": {"Vzz_1e21_V_per_m2": 1.91, "asymmetry": 0.28, "isotope": "59Co", "quadrupole_coupling_size_MHz": 19.4, "highest_NQR_line_MHz": 4.12}, "Co2": {"Vzz_1e21_V_per_m2": -2.32, "asymmetry": 0.33, "isotope": "59Co", "quadrupole_coupling_size_MHz": 23.5, "highest_NQR_line_MHz": 4.98}, "Co3": {"Vzz_1e21_V_per_m2": -1.06, "asymmetry": 0.84, "isotope": "59Co", "quadrupole_coupling_size_MHz": 10.7, "highest_NQR_line_MHz": 2.13}, "Ni1": {"Vzz_1e21_V_per_m2": 1.02, "asymmetry": 0.43, "isotope": "61Ni", "quadrupole_coupling_size_MHz": 4.01, "highest_NQR_line_MHz": 2.07}, "Ni2": {"Vzz_1e21_V_per_m2": 0.57, "asymmetry": 0.83, "isotope": "61Ni", "quadrupole_coupling_size_MHz": 2.23, "highest_NQR_line_MHz": 1.23}, "Ga": {"Vzz_1e21_V_per_m2": 0.91, "asymmetry": 0.04, "Vzz_axis": "along b (towards a neighbouring Ni)", "isotope": "69Ga", "quadrupole_coupling_size_MHz": 3.77, "highest_NQR_line_MHz": 1.88}}}, "structure": {"cell": {"a": 4.059, "b": 4.92, "c": 8.793}, "sites": [["Co", "2a", 0, 0, 0], ["Co", "4d", 0, 0.2499, 0.2535], ["Co", "4e", 0.5, 0.2454, 0.9059], ["Ni", "2a", 0, 0, 0.4978], ["Ni", "2b", 0.5, 0, 0.1592], ["Ga", "2b", 0.5, 0, 0.652]], "relaxed_in": "r²SCAN", "starting_structure": "a calculated one from the Open Quantum Materials Database"}, "ground_state": {"method": "r²SCAN", "program": "our DFT code", "energy_above_hull_meV_per_atom": 84, "magnetic_order": "ferromagnetic"}, "notes_on_the_results": {"notes": ["By Löwdin's projections, Ga's p orbital along the axis of Vzz holds 0.96 electrons, and the two across it 0.99 each on average. These counts move charge from anions to cations, so they compare only between sites with like neighbours, and to about 0.03 electron. In our tests an imbalance of under 0.2 electron followed the gradient poorly.", "The gradient at Ni1 and Ni2 is less sure than the known error says. In our repeats of gradients over 0.3 × 10²¹ V/m² that passed our other checks, our DFT code's and VASP's sizes differed by over a quarter at 17 of 48 sites of Ni and 12 of 44 of Ir, against 4% of all others.", "At Co1, Co2, Co3, Ni1 and Ni2, a coarser mesh of k-points may change the gradient by up to a quarter, or by 0.04 × 10²¹ V/m² where it is small.", "Where the asymmetry is near 1, Vzz's sign and axis say little."]}, "run_times": {"this_property": ["Our DFT code, r²SCAN single point with electric field gradients, 2 runs (8 atoms, spin-polarised): 2.1 min (2,200 k-points) and 4.4 min (4,752 k-points) on 16 vCPUs (AMD EPYC).", "Our DFT code, r²SCAN single point (8 atoms, 960 k-points, spin-polarised): 91 s on 16 vCPUs (AMD EPYC).", "Together these used 2.1 vCPU-hours."]}}